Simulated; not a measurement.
{"formula": "La2NiRuB2N2", "space_group": "P-4m2", "property": "Bader charges", "method": {"name": "r²SCAN, with Bader's analysis of the density", "program": "our DFT code", "known_error": "In our tests on over 100 crystals, our DFT code's and VASP's mean charges of an element differed by 0.01 e in the median, and by about 0.3 e at most, in perchlorates, where our DFT code's match a calculation with all the electrons."}, "notes": ["A Bader charge is not an oxidation state: in a salt it's usually smaller, and in an alloy it also counts how the atoms share the space.", "Our own script averages the atoms' charges, and gives any maximum of the density on a bond between two like atoms of a non-metal or metalloid to those atoms.", "Electrons between the atoms, as in an electride, count as an atom's unless the density has a maximum there."], "structure": {"cell": {"a": 3.767, "c": 7.587}, "sites": [["La", "2g", 0, 0.5, 0.3255], ["Ni", "1a", 0, 0, 0], ["Ru", "1b", 0.5, 0.5, 0], ["B", "2g", 0, 0.5, 0.8552], ["N", "2g", 0, 0.5, 0.6598]], "relaxed_in": "r²SCAN", "starting_structure": "a calculated one from the Open Quantum Materials Database"}, "values": {"mean_charges_e": {"La": 1.75, "Ni": -0.16, "Ru": -0.43, "B": 0.55, "N": -2.0}, "mean_basin_volumes_Å3": {"La": 18.8, "Ni": 12.1, "Ru": 16.2, "B": 6.3, "N": 14.6}}, "ground_state": {"method": "r²SCAN", "program": "our DFT code", "energy_above_hull_meV_per_atom": 0, "magnetic_order": "none"}, "run_times": {"this_property": ["Our DFT code, r²SCAN single point with Bader charges (8 atoms, 784 k-points): 34 s on 4 vCPUs (AMD EPYC)."]}}